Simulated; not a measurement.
{"formula": "CaWO4", "space_group": "I4_1/a", "property": "relaxed structure and ground state", "method": {"name": "r²SCAN", "program": "dft", "spin_orbit_shift_from": {"band gap": "r²SCAN+SOC", "formation energy": "r²SCAN+SOC"}, "in_general": "The crystal is relaxed with density functional theory in a plane-wave PAW code, using r²SCAN, a meta-GGA functional, with spin. DFT starts from a learned potential's guess (PET-MAD or PET-OMat) where that lies near the starting structure, and from the starting structure too where the guess goes far. A few collinear magnetic orders are tried wherever a moment survives, and the relaxation keeps the starting symmetry unless such an order lowers it. All this is at 0 K, for perfectly ordered crystals, without zero-point energy, spin–orbit coupling, a Hubbard U or long-range dispersion forces."}, "values": {"volume_Å3_per_atom": 12.98, "density_g_per_cm3": 6.14, "formation_energy_eV_per_atom": -2.876, "cohesive_energy_eV_per_atom": 6.44, "band_gap_eV": 4.6, "least_direct_gap_eV": 4.6, "formation_energy_with_spin_orbit_eV_per_atom": -2.867, "band_gap_with_spin_orbit_eV": 4.56, "magnetic_order": "none"}, "structure": {"origin_choice": 2, "cell": {"a": 5.241, "c": 11.345}, "sites": [["Ca", "4a", 0, 0.25, 0.125], ["W", "4b", 0, 0.25, 0.625], ["O", "16f", 0.1539, 0.0086, 0.7109]], "relaxed_in": "r²SCAN", "starting_structure": "a measured one from the Crystallography Open Database", "before_relaxation": {"space_group": "I4_1/a", "origin_choice": 2, "cell": {"a": 5.243, "c": 11.374}, "sites": [["Ca", "4a", 0, 0.25, 0.125], ["W", "4b", 0, 0.25, 0.625], ["O", "16f", 0.1488, 0.0038, 0.7159]]}}, "measured": ["Measured at an unlisted temperature: a = 5.243 Å and c = 11.374 Å (Hazen et al., Journal of Physics and Chemistry of Solids, 1985; COD 9009627). The relaxed volume is 0.3% smaller. In the measured cell, the relaxed fractional coordinates put every atom within 0.07 Å of its measured place."], "notes_on_the_results": {"notes": ["Relaxed CaWO₄: space group I4_1/a, 12 atoms in the primitive cell, 12.98 Å³ per atom, 6.14 g/cm³", "Neighbours: Ca has 8 O (4 at 2.44 and 4 at 2.47 Å) [CaO₈ triangular dodecahedron]. W has 4 O at 1.79 Å [WO₄ tetrahedron, angles 107 to 114°]. O has 1 W at 1.79 Å and 2 Ca at 2.44 and 2.47 Å. The shortest Ca–W distance is 3.71 Å, Ca–Ca 3.86 Å and W–W 3.86 Å.", "Formation energy: −2.876 eV per atom, from fcc Ca (space group Fm-3m), bcc W (space group Im-3m) and O₂ molecules.", "Cohesive energy: 6.44 eV per atom, from free atoms. The elements' own are Ca 2.08, W 7.97, O 2.84. The calculated values leave out spin–orbit coupling, which lowers the cohesive energy of this crystal by 0.07 eV per atom, to 6.37. That estimate combines the change in its formation energy with those in the elements' own cohesive energies.", "Magnetism: no moments survive from a start with parallel spins.", "Band gap (r²SCAN): 4.60 eV, direct, at Γ.", "Band gap in r²SCAN, with spin–orbit coupling: 4.56 eV, against 4.60 eV without it. With it the gap is direct, or nearly so.", "In r²SCAN the coupling raises the formation energy by 0.009 eV per atom, to −2.867."]}, "run_times": {"this_calculation": ["r²SCAN single point, 3 runs (12 atoms): from 2 s (36 k-points) to 11 s (75 k-points, spin-polarised) on 4 vCPUs, summing to 16 s.", "r²SCAN relaxation (12 atoms, 75 k-points, 4 steps): 8 s on 4 vCPUs (AMD EPYC 9R45).", "r²SCAN single point with band energies, 2 runs (12 atoms, 75 k-points): 4 s (bands at 3 k-points) and 10 s (bands at 80 k-points) on 4 vCPUs (Intel Xeon).", "r²SCAN+SOC single point with band energies (12 atoms, 36 k-points, bands at 10 k-points): 9 s on 16 vCPUs (Intel Xeon).", "Together these used 4.9 vCPU-minutes."]}}